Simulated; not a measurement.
{"material": "an amorphous solid of 14.7% Na₂O, 16.2% K₂O, 18.4% BaO, 50.7% P₂O₅ by moles", "nominal_atomic_percent": {"Ba": 3.79, "K": 6.71, "Na": 6.08, "O": 62.49, "P": 20.92}, "how_its_cells_were_made": "The learned potential PET-MAD-S 1.6 cooled 6 melts of about 101 atoms (starting temperature 2500 to 2800 K) at 55 to 62 K/ps, with its pressure corrected to DFT's, to 45% of their starting temperature, and then to 300 K in a few ps. VASP, in r²SCAN+rVV10 without spin, then relaxed each glass's atoms and volume at 0 K. Springs kept the hot anions from pairing. So fast a quench leaves more disorder than a real glass has, and the composition may really crystallise or unmix.", "cell": "Number 1 of 6. One cell's values scatter about the glass's.", "atoms_in_the_cell": {"Ba": 4, "K": 7, "Na": 6, "O": 63, "P": 21}, "structure": {"method": "A learned potential's quench, last relaxed in r²SCAN+rVV10 by our DFT code.", "cubic_cell_side_angstrom": 11.405, "positions_angstrom": {"Ba": [[2.22, 2.2, 10.64], [6.73, 6.95, 7.42], [4.97, 5.04, 1.08], [5.48, 1.02, 2.86]], "K": [[4.35, 4.37, 5.1], [1.58, 7.27, 2.24], [8.24, 0.1, 6.2], [10.83, 4.17, 1.66], [10.22, 0.23, 9.53], [11.3, 4.07, 6.42], [3.26, 9.49, 6.04]], "Na": [[0.18, 10.61, 5.42], [8.22, 9.59, 0.22], [0.73, 0.21, 2.33], [4.2, 7.65, 10.15], [5.12, 1.19, 7.24], [8.89, 6.07, 10.23]], "O": [[9.16, 7.47, 8.27], [1.38, 11.13, 7.2], [1.63, 9.78, 1.27], [8.86, 8.62, 2.38], [8.41, 4.35, 0.17], [9.78, 10.34, 3.99], [0.02, 6.68, 10.29], [6.14, 10.6, 7.67], [6.26, 4.67, 3.33], [10.26, 0.11, 1.06], [7.26, 2.75, 9.94], [4.07, 0.58, 0.53], [3.92, 9.76, 2.87], [10.3, 8.91, 10.73], [1.45, 8.65, 10.44], [5.47, 9.87, 0.84], [1.41, 2.38, 1.8], [8.14, 4.66, 8.49], [7.87, 10.51, 9.56], [1.45, 5.67, 8.55], [2.18, 4.76, 2.29], [7.79, 0.11, 1.72], [9.93, 9.43, 6.77], [7.85, 8.78, 4.68], [3.43, 9.81, 10.82], [7.82, 7.23, 0.62], [6.56, 2.77, 0.94], [7.78, 2.25, 7.56], [0.06, 8.45, 8.49], [5.49, 5.75, 9.58], [3.71, 4.72, 8.05], [1.74, 2.06, 6.28], [7.49, 1.94, 4.29], [8.07, 6.35, 2.99], [6.08, 8.71, 9.36], [10.15, 6.61, 1.55], [4.37, 3.6, 10.23], [3.43, 7.25, 8.03], [1.29, 11.17, 10.55], [0.66, 1.84, 8.47], [0.64, 4.34, 10.54], [0.23, 5.96, 4.41], [5.47, 11.08, 10.06], [3.11, 1.26, 8.26], [3.96, 1.62, 5.16], [2.5, 6.1, 10.82], [6.07, 10.54, 4.65], [6.16, 8.65, 2.89], [10.91, 7.08, 6.54], [5.55, 8.1, 5.3], [8.72, 4.05, 3.58], [1.83, 0.48, 4.29], [8.82, 1.87, 0.18], [10.0, 7.79, 4.37], [5.84, 3.67, 8.14], [9.93, 2.31, 4.99], [2.37, 5.72, 6.24], [9.41, 1.92, 2.59], [7.58, 5.52, 5.32], [4.37, 7.66, 1.39], [0.97, 8.41, 4.91], [3.85, 2.94, 2.29], [2.12, 3.03, 4.13]], "P": [[4.61, 10.78, 11.27], [4.82, 8.93, 2.05], [1.85, 10.0, 11.24], [1.27, 5.62, 10.15], [7.43, 3.35, 8.47], [1.72, 1.11, 7.66], [0.0, 7.28, 5.01], [10.22, 8.17, 7.49], [7.72, 3.04, 0.05], [9.19, 9.0, 3.86], [2.76, 5.99, 7.64], [2.47, 1.67, 4.93], [8.77, 7.07, 1.76], [9.04, 0.86, 1.44], [8.84, 2.48, 4.01], [6.51, 10.13, 9.05], [6.28, 9.08, 4.45], [4.85, 4.47, 9.13], [7.57, 5.12, 3.89], [11.4, 8.24, 10.05], [2.38, 3.29, 2.53]]}}, "density": {"method": "The volume that VASP's r²SCAN+rVV10 gave after the learned potential's quench.", "known_error": "It was 4% from the measured density (root mean square) in 45 oxide glasses and dense films.", "g_per_cm3": 2.93}, "thermal_conductivity": {"method": "Calculated by the harmonic theory of Allen and Feldman, in r²SCAN+rVV10 without spin, by our plane-wave PAW DFT code. That relaxed the cell's atoms again at its volume, to 0.003 eV/Å, and found its force constants by perturbation theory, at 500 eV and Γ. They were interpolated to 4×4×4 wavevectors, with the long-ranged forces of the Born charges. A mode's diffusivity sums its couplings to the others by the heat flux, and we gave that sum's delta function a Gaussian's standard deviation of 1.2 meV, which is four spacings of the lower half of the modes. The modes have Bose–Einstein statistics, and the structure is frozen at every temperature. Anharmonicity, the long free paths of sound waves, any electrons' heat and a film's interfaces are left out.", "known_error": "It usually reads low, and it failed its check on films. For about 55 bulk oxide glasses at room temperature, it gave a median 0.8 of the measured value, and 0.65 to 1.1 for eight in ten. About a quarter of those were measured as diffusivities, which we multiplied by our own heat capacities. For 19 oxide and nitride films the median was 0.8 too, but that range was 0.5 to 1.6, and it predicted the changes between one laboratory's films no better than assuming none. In–Zn and In–Ga–Zn oxides read 0.45 to 0.75, and no oxide of Hf or Zr could be checked. Other temperatures are nearly unchecked, and the cold values can be much lower still, as Si₃N₄'s was at 100 K.", "cautions": ["Some of these results are doubtful; see the notes after them."], "at_300_k_w_per_m_k": 0.429, "along_x_y_and_z_at_300_k_w_per_m_k": [0.446, 0.372, 0.469], "by_temperature_w_per_m_k": {"100 K": 0.302, "150 K": 0.353, "200 K": 0.386, "250 K": 0.41, "300 K": 0.429, "400 K": 0.457, "500 K": 0.475, "600 K": 0.488}, "notes_on_the_results": {"cautions": ["In this cell, some interpolated modes away from Γ are imaginary, and are left out."]}}, "dielectric_response": {"method": "Perturbation theory in r²SCAN+rVV10 by our DFT code, on a shifted 2×2×2 mesh, with the ions' part from the harmonic modes at Γ. One soft mode can dominate that part in a cell.", "known_error": "These weren't themselves checked against measurements. In 356 oxide cells both constants were a median 2% above those of a method in VASP, whose static constant erred by about 25% against measured oxides. That one was 1.6 to 1.8 times too high for five of nine films with much La or Zr, and only 0.4 to 0.6 of the four highest measured constants, those of Nb₂O₅, SrTa₂O₆, LaLuO₃ and a bismuth borate.", "electronic_dielectric_constant": 2.36, "static_dielectric_constant": 7.87, "mean_born_charges_e": {"Ba": 2.63, "K": 1.22, "Na": 1.12, "O": -1.51, "P": 3.3}}, "run_times": ["r²SCAN+rVV10 relaxation, perturbation theory with a field and Allen–Feldman sums in our DFT code (101 atoms): 575 s on 16 vCPUs (AMD EPYC)."]}